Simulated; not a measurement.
{"formula": "SrSnBi2", "space_group": "P4/mmm", "property": "Mössbauer parameters", "of": {"nucleus": "119Sn"}, "method": {"name": "r²SCAN+rVV10", "program": "dft", "known_error": "In our tests its isomer shifts missed 27 measured ones by 0.12 mm/s on average, and its splittings were typically a quarter off, and too large for tin(II)."}, "notes": ["The parameters are for atoms at rest. Velocities are for the γ ray of 23.87 keV. The splitting has the sign of eQVzz, for the excited level's tabulated quadrupole moment Q of −132 mb (Stone, IAEA, INDC(NDS)-0833, 2021).", "The isomer shift is against CaSnO₃ or SnO₂, from the density at the nucleus by a straight line that is fitted to the measured shifts of 27 sites. How well it ranks similar crystals hasn't been tested.", "Spin–orbit coupling is left out, which can move the gradients at and beside Sn and Bi. In our tests it moved some heavy elements' by next to nothing, and Bi's in Bi₂Se₃ by over half."], "structure": {"cell": {"a": 5.094, "c": 4.713}, "sites": [["Sr", "1a", 0, 0, 0], ["Sn", "1c", 0.5, 0.5, 0], ["Bi", "2e", 0, 0.5, 0.5]], "relaxed_in": "r²SCAN+rVV10", "starting_structure": "a calculated one from the Alexandria database"}, "values": {"sites": {"Sn": {"isomer_shift_mm_per_s": 2.81, "quadrupole_splitting_mm_per_s": -0.84, "Vzz_1e21_V_per_m2": 10.1, "asymmetry": 0, "Vzz_axis": "along c"}}}, "ground_state": {"method": "r²SCAN+rVV10", "program": "dft", "energy_above_hull_meV_per_atom": 80, "magnetic_order": "none"}, "notes_on_the_results": {"notes": ["By Löwdin's projections, Sn's valence shell holds 1.64 s and 2.40 p electrons, of which the p orbital along the axis of Vzz holds 0.71 electrons, and the two across it 0.84 each on average. These counts move charge from anions to cations, so they compare only between sites with like neighbours, and to about 0.03 electron. In our tests an imbalance of under 0.2 electron followed the gradient poorly. In a few test crystals an s electron was worth about +3.6 mm/s of shift, and a p electron −0.4."]}, "run_times": {"this_property": ["r²SCAN+rVV10 single point with electric field gradients, 2 runs (4 atoms): 9 s (8,192 k-points) and 13 s (3,168 k-points) on 16 vCPUs.", "r²SCAN+rVV10 single point (4 atoms, 1,694 k-points): 29 s on 4 vCPUs (Intel Xeon).", "Together these used 7.8 vCPU-minutes."]}}